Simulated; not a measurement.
{"formula": "PaSc3Ru3", "space_group": "R3m", "property": "optical response and colour of a metal", "method": {"name": "r²SCAN", "program": "dft", "known_error": "In our tests on 21 metals, its reflectance near 633 nm missed the measured one by 4 percentage points in the median, but by 19 to 28 in copper, TiN and AuAl₂, and in an earlier test by 38 in VN."}, "notes": ["The spectrum is that of independent particles, without local fields or spin–orbit coupling. The free electrons' damping isn't calculated, but taken as 0.1 eV. The transitions between bands are smeared by 0.1 eV, and their lifetimes, which would smooth peaks and dips, are left out.", "A reflectance is a flat surface's at normal incidence, and the colour is that of its mirror reflection in daylight. They and ε are means over polarisations. The film is free-standing and has that mean ε, and the sunlight is AM1.5G. The sphere is far smaller than the wavelength, and a value for a range is a mean over photon energy. The dip is the lowest clear local minimum from 390 to 750 nm, and its place is only rough.", "Correlation, which makes the electrons of a narrow f band heavier, is left out, so the real plasma energies are probably lower. r²SCAN misplaces the f levels of Pa, so the transitions from or to them are unreliable.", "The lowest plasmon is taken as the first energy at which ε₁ rises through zero with an ε₂ under 2, or under 5 if that zero is sharp. The strongest peak of energy loss can lie far higher. Over 8 eV ε₁ often grazes zero, so the plasmon can be many eV wide, and another zero could have counted. Its energy hasn't been tested against measurement.", "The remaining notes are on the crystal's structure and ground state.", "Few compounds of Pa have been made, so a missing competing phase is likelier than usual.", "DFT can miss strong correlation in the 5f bands of protactinium, so the real states at the Fermi level may be quite different."], "structure": {"cell": {"a": 9.021, "c": 5.682}, "sites": [["Pa", "3a", 0, 0, 0], ["Sc", "9b", 0.1341, 0.8659, 0.4753], ["Ru", "9b", 0.1579, 0.8421, 0.9551]], "relaxed_in": "r²SCAN", "starting_structure": "a calculated one from the Alexandria database"}, "values": {"unscreened_plasma_energy_of_free_electrons_eV": 1.5, "least_unscreened_plasma_energy_over_polarisations_eV": 1.41, "polarisation_of_plasmon_and_onset": "none, as they are those of the mean ε", "lowest_plasmon_eV": 13.48, "interband_onset_eV": null, "reflectance_percent": {"450 nm": 51, "550 nm": 53, "633 nm": 53, "650 nm": 52}, "permittivity_at_633_nm": {"ε1": 11, "ε2": 25}, "dip_in_reflectance": {"wavelength_nm": 460, "reflectance_percent": 51}, "interband_ε2": {"0.5 eV": 51, "0.75 eV": 42, "1 eV": 34, "1.25 eV": 32, "1.5 eV": 29, "2 eV": 26, "3 eV": 22, "5 eV": 11}, "colour_CIELAB": {"L*": 78, "a*": -1, "b*": 1, "C*": 1}, "sunlight_absorbed_by_an_opaque_piece_percent": 45, "daylight_through_a_10_nm_film_percent": 17, "width_of_hyperbolic_range_eV": 0.0, "absorption_of_a_small_sphere_in_water_um2_per_um3": {"400 to 700 nm": 9.7, "700 to 1350 nm": 3.7}, "mean_interband_ε2_from_800_to_2500_nm": 36}, "ground_state": {"method": "r²SCAN", "program": "dft", "energy_above_hull_meV_per_atom": 0, "magnetic_order": "none"}, "notes_on_the_results": {"notes": ["The free electrons' plasma energy is 1.50 eV (1.5 across c and 1.4 along c). The mean ε₁ first rises through zero at 0.12 eV, but with an ε₂ of 101 that is too damped to count as a plasmon. The lowest zero that is sharp, or has little loss, is the plasmon at 13.48 eV.", "Up to 8 eV, the mean ε₂ of the transitions between bands has a local peak of 58 at 0.4 eV. It is already over 1 at 0.3 eV, the lowest energy that is looked at, so no onset is given. A clear window, in which it stays under 1 just above the plasmon, is looked for only where the plasmon lies under 5 eV.", "At 633 nm, depending on the polarisation, it reflects 54% across c and 51% along c, a contrast of 4 points by the unrounded values.", "The absorption of a small sphere of it in water has no strong, clear peak between 0.5 and 5 eV, but rises to 47 μm² per μm³ by 5 eV. The sphere's plasmon needs ε₁ near −3.5 and a small ε₂.", "From 3.44 eV to 3.93 eV, ε₁ is negative for one polarisation and positive for another, and that is the widest of several such stretches. But to count as hyperbolic it has to be larger in size than ε₂ in both, and no such range is 0.05 eV wide. Within that stretch it comes nearest at 3.68 eV, where ε is −2.8 + 21i across c and 2.0 + 15i along c."]}, "run_times": {"this_property": ["r²SCAN single point with independent-particle optics (7 atoms, 8×8×8 k-mesh, 130 bands, k·p interpolation between the k-points): 54 s on 4 vCPUs (AMD EPYC 9R45)."]}}